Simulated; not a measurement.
{"formula": "C10H20CuN2O6", "space_group": "P2_1/c", "property": "refractive index and optical absorption", "method": {"name": "r²SCAN+rVV10 by independent particles, moved to HSE06's gap, without excitons, local fields, phonons or spin–orbit coupling", "program": "dft", "known_error": "We have no test on magnets, and in our tests on 54 other crystals with direct gaps over 1.2 eV, it missed the refractive index measured below the gap by 3% on average."}, "notes": ["The onsets share the error of HSE06's gap. In our tests on nine magnetic oxides of copper, HSE06's gap was always wider than the measured one, by 1.4 eV on average.", "Coordinates of k are in the reciprocal axes of the conventional cell.", "The remaining notes are on the crystal's structure and ground state.", "r²SCAN binds monovalent Cu in oxides too weakly against divalent Cu and the metal, by about 0.1 eV for each Cu atom in our test against measurement. So it makes Cu₂O unstable against CuO and Cu, though the real one is stable.", "Without a U, the gap in r²SCAN+rVV10 of a compound with moments on an open d shell can be several times too narrow.", "r²SCAN+rVV10 can choose the wrong magnetic order, or give one to a crystal that really has none."], "caution": "Some of these results are doubtful; see the notes after them.", "values": {"refractive_index_at_long_wavelengths": 1.53, "electronic_permittivity": 2.33, "refractive_index_at_589_nm": 1.54, "refractive_index_at_589_nm_by_polarisation": {"at 13° from a": 1.5, "along b": 1.52, "at 36° from c": 1.6}, "birefringence_at_long_wavelengths": 0.097, "birefringence_at_589_nm": 0.103, "abbe_number": 68, "onset_of_direct_absorption_at_1_per_μm_eV": 5.74, "onset_above_band_gap_eV": 1.46, "onset_of_direct_absorption_at_10_per_μm_eV": 6.48, "direct_absorption_at_589_nm_per_μm": 0, "efficiency_of_an_ideal_solar_cell_0.5_μm_thick_by_direct_absorption_percent": 0.0}, "structure": {"cell": {"a": 12.295, "b": 6.042, "c": 10.117, "beta": 113.13}, "sites": [["N", "4e", 0.0766, 0.2238, 0.596], ["H", "4e", 0.016, 0.1284, 0.615], ["H", "4e", 0.1116, 0.1363, 0.5356], ["H", "4e", 0.1849, 0.1539, 0.8142], ["H", "4e", 0.19, 0.7046, 0.4692], ["H", "4e", 0.2776, 0.6911, 0.7096], ["H", "4e", 0.3063, 0.1994, 0.6617], ["H", "4e", 0.3575, 0.1622, 0.3289], ["H", "4e", 0.4106, 0.7408, 0.5801], ["H", "4e", 0.427, 0.0501, 0.0742], ["H", "4e", 0.4828, 0.5909, 0.7416], ["Cu", "2a", 0, 0, 0], ["C", "4e", 0.1302, 0.0099, 0.2913], ["C", "4e", 0.1703, 0.214, 0.2353], ["C", "4e", 0.2876, 0.1641, 0.2209], ["C", "4e", 0.292, 0.5532, 0.6469], ["C", "4e", 0.4106, 0.5855, 0.6355], ["O", "4e", 0.0527, 0.6136, 0.7007], ["O", "4e", 0.1777, 0.5309, 0.9233], ["O", "4e", 0.1989, 0.5518, 0.5075]], "relaxed_in": "r²SCAN+rVV10", "starting_structure": "a measured one from the Crystallography Open Database"}, "ground_state": {"method": "r²SCAN+rVV10", "program": "dft", "energy_above_hull_meV_per_atom": 124, "magnetic_order": "ferromagnetic", "kind_of_order_is_decided_in_this_method": false}, "notes_on_the_results": {"notes": ["Every transition is moved up by 2.61 eV, which makes the least direct gap 4.42 eV, as in HSE06. The band gap in HSE06 is 4.27 eV, and without a phonon or the flip of a spin nothing is absorbed between the two.", "The transition across r²SCAN+rVV10's least direct gap, at a point near k = (0.5, 0.39, −0.01), is forbidden or nearly so: its Kane energy 2|p|²/m is under 0.01 eV. No transition at that point up to 3.0 eV higher has a mean Kane energy of 1 eV.", "Direct absorption that is under 1 per μm, but can still matter in a thick piece, begins at the least direct gap of 4.42 eV.", "Some polarisation reaches 1 per μm at 5.72 eV, and at 5.94 eV all of them do, a spread of 0.22 eV. The first polarisation lies at 34° from c and the last at 18° from a, 84° apart.", "Up to 11 eV, the mean ε₂, smoothed by 0.1 eV, has 5 peaks, of which the lowest in energy and the most prominent are 0.33 at 6.0 eV, 0.72 at 6.6 eV, 0.72 at 8.6 eV and 1.4 at 9.7 eV.", "The shift exceeds the gap that it corrects, so the strength of the absorption near the edge is uncertain. Where that absorption is strong, the index is uncertain too, even at long wavelengths. In a magnet one shift for all transitions is crude, and those within an ion's own shell, which colour many such crystals, are missing. Local fields, which are strong in a molecule or a molecular ion, would lower the index most along its bonds, and can halve the birefringence, though they hardly changed a carbonate's.", "The remaining notes are on the crystal's structure and ground state.", "Its volume ends 5% smaller than in the measured structure from which it began. The calculation leaves out thermal and zero-point expansion.", "The magnetic order is undecided, since the lowest states are too close to rank with confidence."]}, "run_times": {"this_property": ["HSE06 single point with band energies (78 atoms, 12 k-points, bands at 7 k-points, spin-polarised): 57 s on 32 vCPUs (AMD EPYC).", "r²SCAN+rVV10 single point with independent-particle optics (78 atoms, 72 k-points, 302 bands, k·p interpolation between the k-points, spin-polarised): 4.0 min on 16 vCPUs (Intel Xeon).", "r²SCAN+rVV10 single point with independent-particle optics (78 atoms, 72 k-points, 1 k-point for the optics, 99 empty bands, spin-polarised): 3.3 min on 16 vCPUs (Intel Xeon).", "Together these used 2.5 vCPU-hours."]}}